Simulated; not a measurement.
{"formula": "Ca12Bi4PN3", "space_group": "Im-3m", "property": "electronic permittivity and Born charges", "method": {"name": "HSE06 perturbation theory, with the ions held, on the structure from r²SCAN+rVV10", "program": "dft", "known_error": "In our tests of HSE06 on 19 crystals without moments, the electronic permittivity was typically 2% from the measured one, and at worst 35% too low."}, "notes": ["The structure's stability wasn't tested in HSE06.", "The remaining notes are on the crystal's structure and ground state.", "The ground state's two gaps alone don't show whether spin–orbit coupling has inverted the bands.", "Without spin–orbit coupling, the gap in r²SCAN+rVV10 of a compound of Pb, Bi or Po can be far wider than the real one, as it is in PbTe and Bi₂Te₃.", "With spin–orbit coupling a gap in r²SCAN+rVV10 is usually too narrow, unless the bands are inverted, so it needn't be nearer the real one than the gap without."], "caution": "Some of these results are doubtful; see the notes after them.", "structure": {"cell": {"a": 9.985}, "sites": [["Ca", "12d", 0.25, 0, 0.5], ["Ca", "12e", 0.2666, 0, 0], ["Bi", "8c", 0.25, 0.25, 0.25], ["P", "2a", 0, 0, 0], ["N", "6b", 0, 0.5, 0.5]], "relaxed_in": "r²SCAN+rVV10", "starting_structure": "a calculated one from the Alexandria database"}, "values": {"electronic_permittivity": null, "refractive_index": null, "principal_refractive_indices": null, "birefringence": null, "reflectance_below_the_gap": null, "electronic_polarisability_Å3_per_formula_unit": null, "electronic_permittivity_tensor": null, "born_charges_e": null}, "ground_state": {"method": "r²SCAN+rVV10", "program": "dft", "energy_above_hull_meV_per_atom": 30, "magnetic_order": "none"}, "notes_on_the_results": {"notes": ["The numbers that follow are only as calculated, and are too unsure to count as results. The response to a field didn't converge with the k-points of our usual mesh, and no finer one was run. The DFT code puts the error of ε∞ at 0.53.", "Electronic permittivity ε∞, with the ions held: 9.94. Well below the gap and above the vibrations, the mean gives a refractive index of 3.152.", "Born charges in e, as means over directions: Ca1 +2.45 (principal values +2.13, +2.61 and +2.61), Ca2 +2.44, Bi −3.15 (principal values −3.35, −3.35 and −2.76), P −3.76, N −4.33.", "Where the gap without exact exchange is narrow or closed, as it is here, HSE06's electronic permittivity can be far off.", "Spin–orbit coupling more than halves the gap in r²SCAN+rVV10, so these values, which leave it out, may be far off."]}, "run_times": {"this_property": ["HSE06 single point (20 atoms, 3×3×3 k-mesh): 24 s on 16 vCPUs (Intel Xeon).", "HSE06 DFPT permittivity and Born charges with their ground state (20 atoms, 3×3×3 k-mesh, 8×8×8 k-mesh for the field's response in a reduced basis, 2×2×2 k-mesh for the exact exchange in that response): 19 min on 32 vCPUs (AMD EPYC).", "Together these used 10 vCPU-hours."]}}